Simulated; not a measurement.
{"formula": "ScZrAu2Ga2", "space_group": "P-6m2", "property": "Mössbauer parameters", "of": {"nucleus": "197Au"}, "method": {"name": "r²SCAN", "program": "dft", "known_error": "Those of linear gold(I) were 11 to 38% too small, and those of square-planar gold(III) up to 1.9 mm/s off, most of all where the measured one is near zero."}, "notes": ["Spin–orbit coupling is left out, which can move the gradients at and beside Au. In our tests it moved some heavy elements' by next to nothing, and Bi's in Bi₂Se₃ by over half.", "The line was fitted to shifts from −1.47 to +2.45 mm/s, so one outside that range may be further off."], "values": {"sites": {"Au": {"isomer_shift_mm_per_s": null, "quadrupole_splitting_mm_per_s": 2.7, "Vzz_1e21_V_per_m2": 25.5, "asymmetry": 0, "Vzz_axis": "along c"}}}, "structure": {"cell": {"a": 4.389, "c": 6.606}, "sites": [["Sc", "1a", 0, 0, 0], ["Zr", "1b", 0, 0, 0.5], ["Au", "2h", "1/3", "2/3", 0.2761], ["Ga", "2i", "2/3", "1/3", 0.2128]], "relaxed_in": "r²SCAN", "starting_structure": "a calculated one from the Open Quantum Materials Database"}, "ground_state": {"method": "r²SCAN", "program": "dft", "energy_above_hull_meV_per_atom": 35, "magnetic_order": "none"}, "notes_on_the_results": {"notes": ["The parameters are for atoms at rest. Velocities are for the γ ray of 77.3 keV. The splitting has the sign of eQVzz, for the ground level's tabulated quadrupole moment Q of +547 mb (Stone, IAEA, INDC(NDS)-0833, 2021).", "At Au the isomer shift comes out as +4.23 mm/s.", "By Löwdin's projections in the DFT code, Au's d orbitals hold 9.52 electrons, and dxy + dx²−y² − (dxz + dyz)/2 − dz² is −0.09, with z along the axis of Vzz. These counts move charge from anions to cations, so they compare only between sites with like neighbours, and to about 0.03 electron. A positive imbalance makes Vzz more positive, but uneven p orbitals, which aren't counted, often outweigh it.", "The isomer shift is against a source in Pt, from the density at the nucleus by a straight line that is fitted to the measured shifts of 12 sites. It misses those by nearly a fifth of their range, so the shift isn't given as a value."]}, "run_times": {"this_property": ["r²SCAN single point with electric field gradients (6 atoms, 4,693 k-points): 92 s on 4 vCPUs (Intel Xeon).", "r²SCAN single point with electric field gradients on a coarser k-mesh as a check (6 atoms, 2,250 k-points): 35 s on 4 vCPUs (Intel Xeon).", "r²SCAN single point (6 atoms, 968 k-points): 30 s on 4 vCPUs (Intel Xeon).", "Together these used 10 vCPU-minutes."]}}